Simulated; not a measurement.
{"formula": "CeYO2S", "space_group": "P3m1", "property": "Bader charges", "method": {"name": "r²SCAN, with Bader's analysis of the density", "program": "our DFT code", "known_error": "In our tests on over 100 crystals, our DFT code's and VASP's mean charges of an element differed by 0.01 e in the median, and by about 0.3 e at most, in perchlorates, where our DFT code's match a calculation with all the electrons."}, "notes": ["Sites are numbered by element in the order of the structure's list, and are given only where an element's atoms differ by 0.05 e or more.", "A Bader charge is not an oxidation state: in a salt it's usually smaller, and in an alloy it also counts how the atoms share the space.", "Our own script averages the atoms' charges, and gives any maximum of the density on a bond between two like atoms of a non-metal or metalloid to those atoms.", "The remaining notes are on the crystal's structure and ground state.", "r²SCAN leaves the 4f electron of trivalent Ce at the Fermi level, which can make an insulator a metal. A partly filled 4f shell has several states in r²SCAN, and a calculation can end in one that is up to 0.1 eV per atom above the lowest.", "Beside the open 4f shell of trivalent Ce, Eu or Yb, the gap in r²SCAN usually opens at the 4f levels, and was 4 to 8 times too narrow in our tests on five oxides.", "r²SCAN can choose the wrong magnetic order, or give one to a crystal that really has none."], "caution": "The crystal's structure or ground state is in some doubt; see the notes after the results.", "values": {"mean_charges_e": {"Ce": 2.02, "Y": 2.17, "O": -1.4, "S": -1.39}, "charges_of_unlike_sites_e": {"O1": -1.43, "O2": -1.37}, "mean_basin_volumes_Å3": {"Ce": 18.3, "Y": 13.4, "O": 14.6, "S": 27.7}}, "structure": {"cell": {"a": 3.897, "c": 6.74}, "sites": [["Ce", "1a", 0, 0, 0], ["Y", "1b", "1/3", "2/3", 0.4357], ["O", "1a", 0, 0, 0.3562], ["O", "1b", "1/3", "2/3", 0.0993], ["S", "1c", "2/3", "1/3", 0.7093]], "relaxed_in": "r²SCAN", "starting_structure": "a calculated one from the Open Quantum Materials Database"}, "ground_state": {"method": "r²SCAN", "program": "our DFT code", "energy_above_hull_meV_per_atom": 22, "magnetic_order": "ferromagnetic", "kind_of_order_is_decided_in_this_method": false}, "notes_on_the_results": {"notes": ["The remaining notes are on the crystal's structure and ground state.", "The magnetic order is undecided, since the lowest states are too close to rank with confidence.", "The gap depends on the order: in r²SCAN and on the same k-points, another state, with opposed spins and no net moment, has a gap that is 0.07 eV wider."]}, "run_times": {"this_property": ["Our DFT code, r²SCAN single point with Bader charges (5 atoms, 576 k-points, spin-polarised): 1.8 min on 4 vCPUs (Intel Xeon)."]}}